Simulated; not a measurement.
{"formula": "Rb4CePa3S12", "space_group": "Im-3m", "property": "plasma frequency and Fermi velocity", "method": {"name": "r²SCAN+rVV10", "program": "The DFT code and BoltzTraP2 26.3.1", "known_error": "In our tests on 28 metals, its plasma frequencies missed the measured ones by 13% in the median and were mostly too high, most of all in the magnets Fe and FeSn, at 1.7 and 2.6 times the measured."}, "notes": ["BoltzTraP2 interpolated the bands from 120 irreducible k-points. The sums over the Fermi surface are at 300 K, without spin–orbit coupling. The plasma frequency is Drude's, unscreened. All electrons are taken to have one mean free path λ, which isn't calculated. Correlations that make electrons heavier are left out.", "In reality an actinide's 5f bands are much changed by spin–orbit coupling and by correlation, which are left out, so these figures are only a rough guide wherever those bands reach the Fermi level.", "Where Ce's 4f states lie at the Fermi level, their correlation can make the real velocity and plasma frequency far lower.", "The remaining notes are on the crystal's structure and ground state.", "Few compounds of Pa have been made, so a missing competing phase is likelier than usual.", "r²SCAN leaves the 4f electron of trivalent Ce at the Fermi level, which can make an insulator a metal. A partly filled 4f shell has several states in r²SCAN, and a calculation can end in one that is up to 0.1 eV per atom above the lowest."], "values": {"plasma_frequency_eV": 1.71, "rms_fermi_velocity_1e5_m_per_s": 3.06, "resistivity_times_mean_free_path_1e-16_ohm_m2": 52.1}, "structure": {"cell": {"a": 10.524}, "sites": [["Rb", "8c", 0.25, 0.25, 0.25], ["Ce", "2a", 0, 0, 0], ["Pa", "6b", 0, 0.5, 0.5], ["S", "12d", 0.25, 0, 0.5], ["S", "12e", 0.2547, 0, 0]], "relaxed_in": "r²SCAN+rVV10", "starting_structure": "a calculated one from the Alexandria database"}, "ground_state": {"method": "r²SCAN+rVV10", "program": "dft", "energy_above_hull_meV_per_atom": 56, "magnetic_order": "none"}, "notes_on_the_results": {"notes": ["On their own k-mesh, these sums have 0.35 states per eV and atom at the Fermi level.", "The remaining notes are on the crystal's structure and ground state.", "The ground state's Fermi level lies about 0.2 eV below a gap of about 0.9 eV, with 1 hole between them for every 20 atoms."]}, "run_times": {"this_property": ["r²SCAN+rVV10 single point with band energies, 5 runs (20 atoms, 5×5×5 k-mesh): from 10 s (bands at 10 k-points) to 79 s (bands at 320 k-points) on 16 vCPUs (Intel Xeon), summing to 3.5 min.", "BoltzTraP2, band interpolation and Boltzmann transport, 3 runs (20 atoms, 3 bands): from 2 s (10 irreducible k-points) to 3 s (120 irreducible k-points) on 4 vCPUs (AMD EPYC), summing to 7 s.", "Together these used 56 vCPU-minutes."]}}